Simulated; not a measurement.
{"formula": "AsS2", "space_group": "P2_1", "property": "Seebeck coefficient against doping and temperature", "of": {"carriers": "electrons"}, "method": {"name": "Boltzmann equation at a constant relaxation time, on HSE06's bands with spin–orbit coupling, as our own script fitted them to its levels and r²SCAN's", "program": "Our DFT code and BoltzTraP2 26.3.1", "known_error": "In our only tests with gaps over 1 eV in r²SCAN, on three oxides and TiCoSb, whose gaps reach 2.2 eV, it fell short of all 14 measured coefficients, typically by a third. Our checks add no k-points between the lines that a note describes, so a value can occasionally be off by several times what they show, above all where many bands cross near an edge, as in a supercell."}, "notes": ["Each mass is that of one parabolic band with as many electrons and the same conductivity or Seebeck coefficient.", "While one sign of carrier conducts, the coefficient depends on how the relaxation time changes with energy, and not on its length. The second set of values has scattering in proportion to the density of states, which in doped crystals missed measurements by more, nearly always falling short, and sometimes had the wrong sign.", "Doping only moves the Fermi level in the static crystal's bands, which is crude at 10²¹ per cm³. Phonon drag and polarons are left out, and whether the crystal can be so doped or so heated isn't calculated.", "The remaining notes are on the crystal's structure and ground state.", "The gap in r²SCAN+rVV10 is typically 20 to 30% too narrow, by our tests."], "caution": "Some of these results are doubtful; see the notes after them.", "structure": {"cell": {"a": 7.154, "b": 10.007, "c": 7.922, "beta": 106.16}, "sites": [["As", "2a", 0.0355, 0, 0.3759], ["As", "2a", 0.1107, 0.5092, 0.1562], ["As", "2a", 0.2676, 0.2839, 0.9375], ["As", "2a", 0.4055, 0.2906, 0.4684], ["S", "2a", 0.0509, 0.2848, 0.6594], ["S", "2a", 0.0532, 0.2877, 0.1117], ["S", "2a", 0.237, 0.9742, 0.6592], ["S", "2a", 0.2693, 0.0007, 0.2194], ["S", "2a", 0.3186, 0.5054, 0.9783], ["S", "2a", 0.3191, 0.5065, 0.4359], ["S", "2a", 0.3616, 0.7885, 0.6858], ["S", "2a", 0.3957, 0.8154, 0.2457]], "relaxed_in": "r²SCAN+rVV10", "starting_structure": "a calculated one from the Materials Project"}, "values": {"net_doping_per_cm3": [1e+18, 1e+19, 1e+20, 1e+21], "seebeck_coefficient_microvolt_per_K": {"300 K": [-485, -291, -127, -38], "600 K": [-597, -400, -216, -74], "900 K": [-658, -461, -268, -100]}, "seebeck_coefficient_with_scattering_by_density_of_states_microvolt_per_K": {"300 K": [-428, -234, -68, -33], "600 K": [-520, -324, -141, -52], "900 K": [-584, -387, -199, -67]}, "seebeck_coefficient_by_axis_microvolt_per_K": {"best conducting": {"300 K": [-488, -294, -132, -41], "600 K": [-606, -409, -225, -77], "900 K": [-666, -469, -276, -101]}, "second": {"300 K": [-483, -288, -120, -14], "600 K": [-574, -377, -188, -57], "900 K": [-630, -432, -240, -97]}, "third": {"300 K": [-467, -271, -96, -19], "600 K": [-553, -356, -169, -64], "900 K": [-616, -418, -228, -102]}}, "conductivity_over_relaxation_time_1e18_per_ohm_m_s": {"300 K": [0.042, 0.41, 3.9, 29], "600 K": [0.037, 0.37, 3.5, 28], "900 K": [0.033, 0.33, 3.2, 27]}, "conductivity_over_relaxation_time_by_axis_1e18_per_ohm_m_s": {"best conducting": {"300 K": [0.092, 0.92, 8.8, 76], "600 K": [0.086, 0.86, 8.4, 74], "900 K": [0.08, 0.8, 7.9, 70]}, "second": {"300 K": [0.019, 0.19, 1.7, 6.8], "600 K": [0.015, 0.15, 1.4, 7.0], "900 K": [0.012, 0.12, 1.1, 7.1]}, "third": {"300 K": [0.014, 0.14, 1.1, 3.4], "600 K": [0.0098, 0.096, 0.83, 3.6], "900 K": [0.0071, 0.07, 0.64, 3.8]}}, "undoped_seebeck_coefficient_microvolt_per_K": {"900 K": -376}, "undoped_seebeck_coefficient_with_scattering_by_density_of_states_microvolt_per_K": {"900 K": -544}, "undoped_seebeck_coefficient_by_axis_microvolt_per_K": {"best conducting": {"900 K": -539}, "second": {"900 K": 194}, "third": {"900 K": -100}}, "undoped_conductivity_over_relaxation_time_1e18_per_ohm_m_s": {"900 K": 1.9e-05}, "undoped_conductivity_over_relaxation_time_by_axis_1e18_per_ohm_m_s": {"best conducting": {"900 K": 4.3e-05}, "second": {"900 K": 9.8e-06}, "third": {"900 K": 5.2e-06}}, "undoped_carriers_of_each_sign_per_cm3": {"900 K": 370000000000000.0}, "fermi_level_above_the_conduction_band_bottom_eV": {"300 K": [-0.08, -0.02, 0.07, 0.27], "600 K": [-0.22, -0.1, 0.03, 0.26], "900 K": [-0.39, -0.21, -0.02, 0.25]}, "conductivity_mass_in_electron_masses": {"300 K": [0.68, 0.68, 0.72, 0.98], "600 K": [0.76, 0.76, 0.8, 1.0], "900 K": [0.85, 0.85, 0.88, 1.1]}, "seebeck_mass_in_electron_masses": {"300 K": [0.94, 0.95, 1.0, 1.3], "600 K": [1.1, 1.1, 1.2, 1.3], "900 K": [1.2, 1.2, 1.2, 1.2]}, "highest_power_factor_over_relaxation_time_1e10_W_per_m_K2_s": {"300 K": 7.4, "600 K": 20, "900 K": 32}, "doping_at_that_power_factor_per_cm3": {"300 K": 4e+20, "600 K": 4e+20, "900 K": 4e+20}, "seebeck_coefficient_at_that_power_factor_microvolt_per_K": {"300 K": -78, "600 K": -133, "900 K": -156}, "with_a_coefficient_of_at_least_100_microvolt_per_K": {"highest_power_factor_over_relaxation_time_1e10_W_per_m_K2_s": {"300 K": 6.8}, "doping_at_that_power_factor_per_cm3": {"300 K": 2e+20}, "seebeck_coefficient_at_that_power_factor_microvolt_per_K": {"300 K": -101}}, "gap_of_these_bands_eV": 2.05}, "ground_state": {"method": "r²SCAN+rVV10", "program": "our DFT code", "energy_above_hull_meV_per_atom": 18, "magnetic_order": "none"}, "notes_on_the_results": {"notes": ["The bands are r²SCAN's, corrected by a fit to HSE06's own levels at 36 k-points. Near the edges the fit misses a point that is left out of it by about 3 meV, on average.", "The bands have a gap of 2.05 eV, against a gap of 1.45 eV in r²SCAN with spin–orbit coupling.", "Within 0.3 eV of their bottom, the conduction bands have minima at Γ (one valley) and at a point near k = (0.23, 0, 0.25) (2 valleys, with one spin, 0.29 eV higher). Here k is in the reciprocal axes of the conventional cell. Valleys with a barrier of under 15 meV between them count as one. Where the coupling parts the spins, a valley that is named for a point may lie beside it. Where two bands cross, the interpolation can make the crossing look like a valley.", "The sums count the calculated bands' states within 1.2 eV of the band edges, with BoltzTraP2's limit on the Fermi function's argument (fd._FD_XMAX) set to 60. For the second set, our script finds the mean squared velocity at each energy in bins of 0.005 meV, on up to eight randomly shifted k-meshes.", "BoltzTraP2 interpolated the bands from 1,018 k-points that symmetry leaves distinct, and misses further points near the edges by about 1 meV. The crystal's lattice planes lie up to 10.0 Å apart, so each k-point near a band edge was put on a line of 12 across the zone, at right angles to those planes. As a check, the sums were repeated with lines of half as many, and with a Fourier series that is smoother from one line to the next, each time with other random shifts. That changes the given tables of Seebeck coefficients and conductivities by 5% or less, with a coefficient's size taken as at least 86 μV/K and at most 500.", "The undoped values hang on the gap, and the coefficient above all on the assumption that electrons and holes have the same relaxation time. At 900 K they hold only for a perfect crystal, since a real one's defects can outnumber so few carriers. At 300 and 600 K so few carriers cross the gap that they aren't given.", "The values without an axis are for grains of all orientations side by side. In so low a symmetry the axes are the conductivity's principal ones, which are found anew at each doping and temperature. It can conduct under 5% as well along the third as it does at best, so the coefficient there is of little use.", "The highest power factor is sought among the dopings of 10¹⁷ to 10²¹ per cm³ that give the coefficient the carriers' own sign, and leave the Fermi level within 0.5 eV of the gap. At 300 K its coefficient is under 100 μV/K in size, so the carriers' own conduction of heat would leave a poor thermoelectric.", "The remaining notes are on the crystal's structure and ground state.", "Only estimates put some other structures of this formula higher, so one may still be lower. They rest partly on a stored DFT result in ABINIT's r²SCAN, shifted by a fit to the scale of our DFT code's r²SCAN+rVV10, and partly on a structure that a learned potential relaxed, and DFT didn't."]}, "run_times": {"this_property": ["Our DFT code, r²SCAN single point (24 atoms, 20 k-points): 17 s on 4 vCPUs (AMD EPYC).", "Our DFT code, r²SCAN single point (24 atoms, 72 k-points): 19 s on 16 vCPUs (AMD EPYC).", "Our DFT code, r²SCAN single point with band energies (24 atoms, 20 k-points, bands at 69 k-points): 29 s on 16 vCPUs (AMD EPYC).", "Our DFT code, r²SCAN single point with band energies (24 atoms, 20 k-points, bands at 5 k-points): 25 s on 4 vCPUs (AMD EPYC).", "Our DFT code, r²SCAN+SOC single point with band energies, 18 runs (24 atoms, 20 k-points): from 31 s (bands at 6 k-points) to 15 min (bands at 68 k-points) on 16 vCPUs, summing to 73 min.", "Gaussian-process model of a hybrid's correction to the bands, 3 runs: 4 to 6 s each on 4 vCPUs (Intel Xeon), summing to 15 s.", "Our DFT code, HSE06+SOC single point with band energies, 4 runs (24 atoms, 8 k-points, light settings): from 4.0 min (bands at 6 k-points) to 6.5 min (bands at 9 k-points) on 32 vCPUs (AMD EPYC), summing to 21 min.", "BoltzTraP2, band interpolation and Boltzmann transport, 3 runs (24 atoms, 32 bands): from 17 s (912 irreducible k-points) to 22 s (1,018 irreducible k-points) on 4 vCPUs (AMD EPYC), summing to 58 s.", "BoltzTraP2, band interpolation and search for valleys (24 atoms, 32 bands, 343 irreducible k-points): 3 s on 4 vCPUs (AMD EPYC).", "Together these used 31 vCPU-hours."]}}